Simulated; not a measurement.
{"material": "amorphous Ga₄₄In₂₈Zn₁₇Sn₁₁ oxide", "family": "amorphous oxide semiconductors", "design": {"base": "Ga", "second": "In", "second_percent": 28, "third": "Zn", "third_percent": 17, "fourth": "Sn", "fourth_percent": 11}, "nominal_atomic_percent": {"Ga": 17.81, "In": 11.34, "O": 59.51, "Sn": 4.45, "Zn": 6.88}, "method": "One cell of this glass, which learned potentials quenched from the melt and DFT then relaxed. One cell's values scatter about the glass's. Springs kept the hot anions from pairing. So fast a quench leaves more disorder than a real glass has, and the composition may really crystallise or unmix. VASP then calculated the cells in r²SCAN+rVV10 at one k-point, without spin. A cell counts as relaxed if no force is over 0.15 eV/Å. A learned potential proposes how the ions follow a strain or a field, and directions in which it slides are pinned. That can leave one cell's modulus a fifth too high. The moduli are Voigt's averages, an upper bound. Neighbours are counted within 1.32 times the cation's usual distance to its three nearest anions, and their means are over the cations. The mean bond length averages each kind of bond's median. The formation energy is from the elements' crystals and molecules, whose runs had their own cutoff and k-meshes, with no correction. The electrons' responses are plain r²SCAN's. ε∞ is from our DFT code, by perturbation theory on a 3×3×3 mesh, with the cells as VASP had relaxed them. The ions' part of κ is VASP's, with Born charges from a finite field at one k-point. The spectrum is VASP's, of independent electrons on a 3×3×3 mesh, with the empty bands raised by HSE06's shift. Tauc's line is fitted where α is 30,000 to 200,000 per cm, and no gap is given where it ends well below the cells' lowest transitions. The index is at 633 nm, from our DFT code's ε∞, with that spectrum's dispersion.", "check_against_measurements": {"summary": "Against measurements on dense films and bulk glasses of oxides and oxynitrides, this method's mean error, and its root-mean-square error in a change, were: density 1% low and 5% (45 cases); Young's modulus 18% low and 21% (29 cases); index 1% high and 3% (34 cases); dielectric constant κ 3% low and 37% (76 cases); Tauc gap 13% low and 23% (31 cases, and 1 with no value). Over amorphous materials of all sorts, they were 1% high and 2% for 50 bond lengths, and 1% high and 13% for 53 coordination numbers. No formation energy or thermal conductivity was compared. Those cases had ε∞ from VASP's finite field at one k-point, so the index and κ with our DFT code's ε∞ haven't been compared with measurements.", "properties": {"density": {"bar": "met", "least_change_taken_as_resolved": "12%"}, "Young's modulus": {"bar": "missed, with an error in a change of 21% (23% among films), against a bar of 11% and 64% for predicting no change", "least_change_taken_as_resolved": "26%"}, "refractive index": {"bar": "missed, with an error in a change of 4.1% among films, against a bar of 3.5% and 19% for predicting no change", "least_change_taken_as_resolved": "7%"}, "dielectric constant κ": {"bar": "missed, with an error in a change of 37% (45% among films), against a bar of 15% and 90% for predicting no change", "least_change_taken_as_resolved": "57%"}, "mean bond length": {"bar": "missed, with an error in a change of 2.7% among films, against a bar of 2% and 22% for predicting no change", "least_change_taken_as_resolved": "4%"}, "mean coordination number": {"bar": "missed, with an error in a change of 13% (15% among films), against a bar of 10% and 69% for predicting no change", "least_change_taken_as_resolved": "17%"}}}, "atoms_in_the_cell": {"Ga": 19, "In": 11, "O": 60, "Sn": 4, "Zn": 7}, "density_g_per_cm3": 5.986, "youngs_modulus_gpa": 116.139, "mean_coordination": 5.024, "mean_bond_length_angstrom": 2.022, "formation_energy_ev_per_atom": -1.855, "static_dielectric_constant": 12.498, "refractive_index": 2.044, "bulk_modulus_gpa": 94.659, "shear_modulus_gpa": 44.824, "electronic_dielectric_constant": 4.004, "hse06_gap_between_levels_at_gamma_ev": 2.63, "failures": [], "structure_from_the_learned_potential": {"cubic_cell_side_angstrom": 10.783, "positions_angstrom": {"Ga": [[8.718, 5.328, 10.345], [7.798, 2.055, 10.294], [10.508, 7.998, 9.504], [5.072, 9.549, 8.431], [6.177, 8.326, 2.541], [10.437, 6.127, 4.048], [3.803, 0.986, 3.821], [5.625, 1.162, 6.698], [8.537, 2.422, 5.688], [2.072, 9.249, 4.845], [10.294, 3.107, 0.872], [5.103, 2.641, 1.215], [10.191, 8.235, 6.507], [2.044, 4.717, 8.645], [8.763, 9.102, 4.044], [2.728, 7.532, 10.169], [2.842, 4.484, 0.752], [4.525, 6.581, 7.882], [4.324, 2.268, 9.246]], "In": [[2.657, 7.443, 2.608], [5.064, 8.819, 5.331], [6.921, 4.003, 7.726], [3.406, 3.093, 6.116], [0.248, 9.453, 1.66], [8.027, 10.251, 7.56], [5.607, 5.704, 0.268], [7.448, 0.532, 2.597], [2.252, 10.48, 9.231], [4.463, 10.325, 1.041], [8.058, 3.781, 2.802]], "O": [[4.355, 0.51, 8.133], [0.639, 0.662, 8.295], [5.878, 1.798, 10.46], [6.923, 9.498, 3.834], [6.062, 4.065, 1.908], [3.614, 10.23, 4.891], [0.354, 4.308, 8.163], [9.312, 10.171, 2.681], [3.894, 9.345, 9.992], [1.777, 8.072, 0.882], [6.798, 8.938, 8.855], [4.385, 3.933, 10.485], [3.353, 3.006, 1.954], [9.826, 6.319, 9.238], [2.264, 1.833, 4.616], [5.298, 1.106, 2.409], [7.94, 2.041, 4.023], [3.814, 5.758, 1.865], [9.335, 4.661, 1.171], [2.742, 2.987, 8.262], [9.025, 7.265, 3.914], [6.397, 6.601, 2.018], [10.326, 1.863, 5.646], [4.421, 6.82, 9.707], [8.581, 4.067, 6.549], [4.371, 8.688, 2.402], [6.125, 10.134, 6.608], [6.158, 5.919, 7.44], [7.01, 4.78, 4.318], [6.587, 9.693, 1.199], [9.69, 8.919, 0.093], [8.218, 2.1, 1.351], [9.187, 9.697, 5.738], [0.875, 0.159, 0.295], [3.089, 7.632, 4.816], [3.973, 4.844, 4.822], [1.033, 8.761, 3.43], [8.192, 0.326, 9.568], [2.974, 5.722, 7.334], [2.123, 5.68, 10.223], [4.334, 8.295, 7.28], [0.296, 6.611, 5.872], [1.384, 5.889, 3.467], [5.225, 2.884, 7.612], [1.516, 4.074, 5.689], [2.801, 0.214, 2.348], [3.305, 1.174, 10.516], [0.313, 2.237, 2.393], [9.716, 9.03, 8.155], [7.528, 1.534, 6.989], [1.487, 8.394, 9.049], [4.841, 1.856, 5.184], [1.333, 3.334, 0.26], [7.33, 6.507, 10.198], [7.697, 3.858, 9.645], [1.0, 9.359, 6.289], [9.839, 2.279, 10.083], [9.92, 4.32, 3.96], [8.648, 6.981, 6.747], [5.885, 7.165, 4.483]], "Sn": [[1.984, 1.644, 1.242], [5.334, 5.421, 3.417], [0.61, 2.928, 4.297], [2.272, 5.901, 5.382]], "Zn": [[9.899, 5.4, 7.248], [7.495, 7.149, 8.342], [0.18, 0.262, 6.4], [7.773, 9.31, 10.547], [10.104, 0.259, 9.875], [0.419, 2.528, 8.606], [7.574, 6.356, 5.26]]}}, "structure_relaxed_by_dft": {"cubic_cell_side_angstrom": 10.752, "positions_angstrom": {"Ga": [[8.709, 5.342, 10.325], [7.772, 2.05, 10.25], [10.506, 7.973, 9.504], [5.064, 9.517, 8.398], [6.179, 8.281, 2.529], [10.399, 6.119, 4.016], [3.782, 0.997, 3.798], [5.592, 1.171, 6.665], [8.502, 2.432, 5.666], [2.077, 9.228, 4.832], [10.235, 3.082, 0.86], [5.079, 2.617, 1.208], [10.184, 8.232, 6.512], [2.03, 4.725, 8.65], [8.739, 9.081, 4.046], [2.758, 7.534, 10.146], [2.822, 4.474, 0.771], [4.525, 6.556, 7.85], [4.293, 2.267, 9.223]], "In": [[2.651, 7.414, 2.603], [5.074, 8.8, 5.294], [6.899, 3.979, 7.712], [3.38, 3.091, 6.114], [0.251, 9.441, 1.667], [8.005, 10.233, 7.548], [5.63, 5.652, 0.256], [7.43, 0.526, 2.576], [2.257, 10.451, 9.154], [4.446, 10.275, 1.04], [8.034, 3.775, 2.797]], "O": [[4.298, 0.502, 8.093], [0.642, 0.666, 8.249], [5.856, 1.774, 10.413], [6.893, 9.471, 3.843], [6.05, 4.035, 1.898], [3.624, 10.207, 4.872], [0.35, 4.315, 8.138], [9.292, 10.171, 2.689], [3.891, 9.303, 9.96], [1.801, 8.095, 0.885], [6.784, 8.907, 8.821], [4.358, 3.911, 10.458], [3.328, 2.977, 1.969], [9.813, 6.3, 9.193], [2.235, 1.803, 4.625], [5.277, 1.084, 2.399], [7.885, 2.03, 4.008], [3.811, 5.737, 1.865], [9.315, 4.664, 1.187], [2.705, 2.975, 8.255], [8.974, 7.243, 3.879], [6.403, 6.551, 2.012], [10.284, 1.864, 5.617], [4.437, 6.776, 9.682], [8.557, 4.077, 6.539], [4.366, 8.649, 2.399], [6.114, 10.117, 6.585], [6.164, 5.898, 7.405], [6.977, 4.732, 4.334], [6.574, 9.652, 1.193], [9.66, 8.815, 0.155], [8.219, 2.099, 1.339], [9.18, 9.703, 5.739], [0.852, 0.154, 0.264], [3.09, 7.606, 4.795], [3.946, 4.815, 4.804], [0.998, 8.717, 3.443], [8.163, 0.305, 9.553], [2.969, 5.693, 7.313], [2.107, 5.694, 10.224], [4.325, 8.268, 7.238], [0.303, 6.602, 5.843], [1.384, 5.849, 3.437], [5.184, 2.889, 7.591], [1.496, 4.065, 5.673], [2.763, 0.192, 2.338], [3.291, 1.152, 10.487], [0.306, 2.219, 2.382], [9.698, 9.024, 8.167], [7.494, 1.56, 6.995], [1.509, 8.369, 9.005], [4.826, 1.885, 5.148], [1.318, 3.326, 0.247], [7.332, 6.555, 10.193], [7.607, 3.893, 9.665], [1.032, 9.335, 6.3], [9.785, 2.306, 9.998], [9.879, 4.306, 3.947], [8.63, 7.001, 6.717], [5.868, 7.124, 4.47]], "Sn": [[1.96, 1.627, 1.224], [5.319, 5.388, 3.415], [0.605, 2.92, 4.278], [2.26, 5.887, 5.365]], "Zn": [[9.876, 5.4, 7.209], [7.494, 7.129, 8.314], [0.185, 0.266, 6.352], [7.763, 9.193, 10.527], [10.07, 0.275, 9.809], [0.445, 2.531, 8.558], [7.548, 6.319, 5.262]]}}, "run_times": ["r²SCAN response to a field in our DFT code, 4 runs (99 to 101 atoms): 26 to 33 s each on one H100."]}